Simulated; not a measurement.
{"material": "amorphous Al₀.₆Ga₀.₄O₀.₉₁N₀.₃₉ on GaN", "family": "amorphous insulators on GaN and silicon carbide", "design": {"channel": "GaN", "host": "Al", "guest": "Ga", "share": 0.4, "nitrogen": 0.3}, "what": "one cell of amorphous Al₀.₆Ga₀.₄O₀.₉₁N₀.₃₉", "formula": "Al33Ga22N21O51", "method": "Quenched from the melt with the learned potential PET-MAD, which also gave the vibrations, and relaxed with its cell in r²SCAN (our DFT code). The gap with vibrations is from one snapshot, so its difference from the gap at rest is noisy. A gap is at Γ. It passes over one filled level for every 20 anions, and up to as many empty ones that are spread over fewer than ten atoms. The optical permittivity is from r²SCAN in VASP.", "check_against_measurements": {"summary": "Barriers for holes were compared with 18 photoemission values from three groups, mostly of simple oxides on GaN. A change of insulator within one group's values was 0.63 eV off, against 1.03 eV for predicting no change, but among the metal oxides alone it was hardly better than predicting no change. Barriers for electrons failed the same check (1.6 eV off, no better than no change), and oxynitrides, the interface's own dipole and the other properties are unchecked.", "properties": {"barrier for holes": {"bar": "missed, with an error in a change of 0.63 eV, where 0.5 was allowed and predicting no change gives 1.03", "least_change_taken_as_resolved": "0.65 eV"}}, "failed": {"barrier for electrons": "an error in a change of 1.63 eV, against a bar of 0.50 and 1.60 for predicting no change"}}, "known_limit": "Against 12 measured cases on GaN and SiC, ten of this method's conduction edges were within about 0.8 eV, as often high as low. MgO's was about 3 eV too low, and that of an oxide of Al and Ti 1.5 eV too high. So a change in the barrier for electrons between insulators was no better than predicting none.", "caveats": ["By our own rule, a cell is partly crystallised if its cations' strongest Bragg peak is over half a perfect crystal's. Glassy ones have 0.15 to 0.4 of it, and some lie between.", "The hybrid's gaps of these glasses can miss those of real films by about 2 eV either way. Silica's is 9.9 eV against a measured 8.9 (Afanas'ev and Stesmans, 2000), and MgO's barriers on GaN are 2.3 eV for holes and 0.1 for electrons, against a measured 1.2 and 2.8 (Supardan and colleagues, 2019)."], "quench_ps": 14.7, "partly_crystallised": false, "density_g_cm3": 3.935, "optical_permittivity_zz": 3.543, "gap_ev": {"r2scan": 2.831, "hse06": 3.775, "dielectric_dependent_pbe0": 4.789, "dielectric_dependent_pbe0_with_vibrations": 4.591}, "cations": {"Al": {"anions_around": 4.273, "median_bond_angstrom": 1.823}, "Ga": {"anions_around": 4.227, "median_bond_angstrom": 1.919}}, "largest_force_left_ev_angstrom": 0.051, "structure_from_learned_potential": {"lattice_angstrom": [[11.439, 0.0, 0.0], [0.0, 11.439, 0.0], [0.0, 0.0, 11.439]], "sites_fractional": [["O", 0.5896, 0.0253, 0.0117], ["O", 0.0707, 0.5478, 0.5347], ["Al", 0.7701, 0.2115, 0.5553], ["O", 0.6921, 0.5281, 0.0338], ["O", 0.0762, 0.3296, 0.6687], ["Al", 0.0887, 0.0303, 0.1295], ["O", 0.1307, 0.1278, 0.5761], ["O", 0.0327, 0.5052, 0.8371], ["N", 0.681, 0.3378, 0.508], ["Al", 0.0767, 0.7767, 0.6412], ["N", 0.8381, 0.7322, 0.4981], ["Al", 0.6191, 0.4296, 0.9327], ["O", 0.9313, 0.311, 0.8957], ["Al", 0.0308, 0.5683, 0.153], ["O", 0.1168, 0.8776, 0.1523], ["Al", 0.4551, 0.8613, 0.6493], ["O", 0.9471, 0.8811, 0.8849], ["Ga", 0.6577, 0.966, 0.45], ["Al", 0.7601, 0.4751, 0.167], ["O", 0.43, 0.3501, 0.3784], ["Al", 0.3, 0.2648, 0.9145], ["Al", 0.0617, 0.3921, 0.9356], ["Al", 0.0988, 0.7823, 0.2761], ["Al", 0.0268, 0.1505, 0.4663], ["O", 0.1821, 0.8648, 0.9029], ["O", 0.7026, 0.9223, 0.8164], ["Al", 0.3742, 0.5357, 0.9828], ["Ga", 0.7276, 0.2258, 0.8368], ["N", 0.0692, 0.4205, 0.0992], ["Ga", 0.236, 0.4244, 0.1288], ["Al", 0.2867, 0.9038, 0.1826], ["O", 0.8495, 0.525, 0.4175], ["O", 0.5869, 0.649, 0.4824], ["O", 0.9642, 0.6902, 0.6875], ["O", 0.5105, 0.1603, 0.1898], ["N", 0.3228, 0.6369, 0.4407], ["O", 0.2514, 0.8278, 0.3153], ["O", 0.6145, 0.1438, 0.7651], ["Al", 0.9378, 0.7637, 0.983], ["Al", 0.8496, 0.6606, 0.3336], ["N", 0.8035, 0.8312, 0.0549], ["Ga", 0.5967, 0.6443, 0.324], ["Ga", 0.2173, 0.0011, 0.6355], ["N", 0.1387, 0.6164, 0.2726], ["Ga", 0.2661, 0.7915, 0.4813], ["Al", 0.5332, 0.1675, 0.0336], ["N", 0.3726, 0.5217, 0.1543], ["O", 0.9692, 0.0109, 0.4193], ["O", 0.8307, 0.2329, 0.6957], ["N", 0.2402, 0.2951, 0.2184], ["N", 0.4791, 0.9704, 0.7641], ["O", 0.3109, 0.1395, 0.3617], ["Ga", 0.3217, 0.6536, 0.2625], ["Al", 0.5427, 0.6585, 0.8073], ["Ga", 0.9245, 0.3597, 0.7298], ["O", 0.72, 0.7275, 0.2721], ["O", 0.5187, 0.0015, 0.376], ["O", 0.4011, 0.2845, 0.8003], ["O", 0.0202, 0.1021, 0.7827], ["Ga", 0.9383, 0.8562, 0.4468], ["N", 0.9832, 0.1328, 0.1953], ["Ga", 0.693, 0.7349, 0.5829], ["N", 0.8495, 0.4931, 0.6692], ["Ga", 0.4392, 0.1356, 0.7262], ["Al", 0.6407, 0.0034, 0.6927], ["Ga", 0.8666, 0.1007, 0.3054], ["O", 0.282, 0.6424, 0.9118], ["Ga", 0.7139, 0.6959, 0.996], ["Ga", 0.3408, 0.1683, 0.1906], ["N", 0.4519, 0.183, 0.5696], ["Al", 0.9158, 0.5897, 0.5547], ["O", 0.8792, 0.5784, 0.1884], ["O", 0.2428, 0.0469, 0.1541], ["N", 0.492, 0.5153, 0.8761], ["O", 0.0927, 0.7991, 0.4833], ["N", 0.5608, 0.7612, 0.9498], ["N", 0.5056, 0.4524, 0.6165], ["O", 0.0952, 0.916, 0.6956], ["Ga", 0.0646, 0.2739, 0.2185], ["O", 0.6907, 0.3859, 0.805], ["Al", 0.0765, 0.9619, 0.8494], ["Al", 0.1311, 0.1928, 0.7273], ["Al", 0.9125, 0.5888, 0.7882], ["Al", 0.1967, 0.7495, 0.9916], ["O", 0.1495, 0.2684, 0.88], ["N", 0.9402, 0.7926, 0.2915], ["O", 0.2637, 0.1085, 0.7524], ["Al", 0.4216, 0.427, 0.7493], ["Ga", 0.448, 0.5987, 0.5546], ["O", 0.8495, 0.6574, 0.9101], ["Al", 0.5641, 0.9289, 0.8938], ["O", 0.0588, 0.6821, 0.0397], ["O", 0.3801, 0.1846, 0.0148], ["Al", 0.5608, 0.0185, 0.2281], ["O", 0.2879, 0.4097, 0.9709], ["O", 0.0958, 0.2592, 0.3829], ["O", 0.3084, 0.7656, 0.1006], ["Al", 0.1789, 0.5537, 0.4211], ["Ga", 0.4809, 0.436, 0.255], ["O", 0.4481, 0.9259, 0.1651], ["Al", 0.2577, 0.2872, 0.3829], ["O", 0.6188, 0.2858, 0.9889], ["N", 0.3362, 0.9252, 0.5502], ["Ga", 0.8072, 0.9548, 0.9332], ["O", 0.0594, 0.0571, 0.984], ["O", 0.2103, 0.714, 0.6512], ["Ga", 0.4028, 0.0666, 0.4691], ["O", 0.4784, 0.7117, 0.241], ["Al", 0.7535, 0.4043, 0.3786], ["Ga", 0.4758, 0.7814, 0.0937], ["Ga", 0.8047, 0.8599, 0.2165], ["O", 0.8779, 0.2049, 0.4437], ["Al", 0.9675, 0.16, 0.9146], ["N", 0.434, 0.7035, 0.6973], ["O", 0.2785, 0.4925, 0.7137], ["Al", 0.2923, 0.6475, 0.7545], ["Al", 0.1618, 0.445, 0.616], ["O", 0.6701, 0.6419, 0.7197], ["O", 0.231, 0.4135, 0.4775], ["O", 0.819, 0.1159, 0.9306], ["Ga", 0.682, 0.454, 0.6503], ["O", 0.8087, 0.351, 0.2431], ["N", 0.6082, 0.875, 0.5821], ["N", 0.7296, 0.9945, 0.2885], ["N", 0.6336, 0.4885, 0.2789], ["O", 0.7153, 0.0687, 0.5641], ["Al", 0.5142, 0.3206, 0.5136]]}, "structure_after_r2scan": {"lattice_angstrom": [[11.427, 0.086, -0.064], [0.086, 11.529, 0.093], [-0.064, 0.093, 11.324]], "sites_fractional": [["O", 0.5897, 0.0267, 0.0199], ["O", 0.0715, 0.5469, 0.535], ["Al", 0.7725, 0.2086, 0.5532], ["O", 0.6955, 0.5289, 0.0305], ["O", 0.0781, 0.3292, 0.6703], ["Al", 0.0883, 0.0309, 0.1337], ["O", 0.1266, 0.1273, 0.5735], ["O", 0.0244, 0.4981, 0.8339], ["N", 0.6817, 0.3349, 0.506], ["Al", 0.075, 0.7771, 0.6363], ["N", 0.8373, 0.7337, 0.4985], ["Al", 0.621, 0.4287, 0.9341], ["O", 0.9295, 0.3079, 0.8997], ["Al", 0.0321, 0.5726, 0.1537], ["O", 0.1161, 0.8809, 0.1639], ["Al", 0.4564, 0.8629, 0.6524], ["O", 0.9464, 0.8792, 0.8782], ["Ga", 0.6578, 0.9675, 0.4503], ["Al", 0.7629, 0.4783, 0.1662], ["O", 0.4308, 0.35, 0.3757], ["Al", 0.2977, 0.267, 0.9146], ["Al", 0.0581, 0.3897, 0.9386], ["Al", 0.0997, 0.7838, 0.2889], ["Al", 0.0253, 0.1492, 0.4592], ["O", 0.1835, 0.8639, 0.8973], ["O", 0.7015, 0.9246, 0.8201], ["Al", 0.3738, 0.533, 0.9814], ["Ga", 0.7334, 0.2236, 0.8315], ["N", 0.0676, 0.4247, 0.1005], ["Ga", 0.2361, 0.4245, 0.1283], ["Al", 0.2848, 0.9021, 0.1833], ["O", 0.8472, 0.5274, 0.4179], ["O", 0.5919, 0.6497, 0.4872], ["O", 0.968, 0.6876, 0.6876], ["O", 0.5077, 0.1589, 0.1934], ["N", 0.3252, 0.6328, 0.4434], ["O", 0.259, 0.8217, 0.3172], ["O", 0.6151, 0.1442, 0.7675], ["Al", 0.9392, 0.7651, 0.9816], ["Al", 0.8483, 0.6623, 0.3315], ["N", 0.8056, 0.8331, 0.0526], ["Ga", 0.5991, 0.6434, 0.3271], ["Ga", 0.2152, 0.9998, 0.6329], ["N", 0.1402, 0.6178, 0.2743], ["Ga", 0.2716, 0.7879, 0.4851], ["Al", 0.5315, 0.1704, 0.0366], ["N", 0.3714, 0.5211, 0.1523], ["O", 0.9687, 0.01, 0.4145], ["O", 0.8346, 0.2368, 0.693], ["N", 0.2375, 0.2935, 0.2164], ["N", 0.4794, 0.9719, 0.767], ["O", 0.306, 0.1395, 0.3648], ["Ga", 0.3203, 0.6543, 0.2629], ["Al", 0.5448, 0.6606, 0.8112], ["Ga", 0.9269, 0.3638, 0.7322], ["O", 0.7169, 0.7286, 0.2675], ["O", 0.5181, 0.0004, 0.3738], ["O", 0.3956, 0.2851, 0.797], ["O", 0.0194, 0.102, 0.7832], ["Ga", 0.9335, 0.8579, 0.4439], ["N", 0.9831, 0.1371, 0.1928], ["Ga", 0.6951, 0.7376, 0.5893], ["N", 0.8454, 0.4949, 0.668], ["Ga", 0.4363, 0.1353, 0.7269], ["Al", 0.6394, 0.0051, 0.694], ["Ga", 0.8636, 0.1014, 0.2989], ["O", 0.282, 0.6415, 0.9088], ["Ga", 0.7159, 0.6987, 0.9961], ["Ga", 0.3385, 0.1667, 0.1921], ["N", 0.4538, 0.1809, 0.5685], ["Al", 0.9157, 0.5898, 0.5539], ["O", 0.8801, 0.5818, 0.1877], ["O", 0.2428, 0.0463, 0.1551], ["N", 0.4926, 0.5153, 0.875], ["O", 0.0934, 0.7983, 0.4741], ["N", 0.5607, 0.7629, 0.9529], ["N", 0.5095, 0.4498, 0.6166], ["O", 0.0899, 0.9163, 0.6886], ["Ga", 0.0603, 0.2788, 0.2167], ["O", 0.6912, 0.3811, 0.8067], ["Al", 0.074, 0.9599, 0.8458], ["Al", 0.1286, 0.19, 0.7253], ["Al", 0.9061, 0.5906, 0.7878], ["Al", 0.1991, 0.7482, 0.9872], ["O", 0.1455, 0.2636, 0.8869], ["N", 0.9382, 0.7917, 0.2907], ["O", 0.262, 0.1066, 0.7497], ["Al", 0.4233, 0.4267, 0.7492], ["Ga", 0.4529, 0.598, 0.5557], ["O", 0.8525, 0.6577, 0.9137], ["Al", 0.5652, 0.9306, 0.9], ["O", 0.0626, 0.6849, 0.0383], ["O", 0.3786, 0.1842, 0.0142], ["Al", 0.56, 0.0158, 0.2231], ["O", 0.2852, 0.4108, 0.9678], ["O", 0.0914, 0.2639, 0.3825], ["O", 0.3073, 0.7664, 0.0991], ["Al", 0.182, 0.5527, 0.4226], ["Ga", 0.4834, 0.4375, 0.2536], ["O", 0.4467, 0.9225, 0.165], ["Al", 0.2543, 0.2864, 0.3826], ["O", 0.6118, 0.2915, 0.9994], ["N", 0.3362, 0.925, 0.5507], ["Ga", 0.8106, 0.9564, 0.9321], ["O", 0.0561, 0.0472, 0.9853], ["O", 0.2119, 0.7194, 0.6477], ["Ga", 0.4037, 0.0648, 0.469], ["O", 0.4775, 0.7063, 0.2423], ["Al", 0.7549, 0.4047, 0.378], ["Ga", 0.475, 0.7795, 0.0958], ["Ga", 0.8032, 0.8607, 0.2147], ["O", 0.8757, 0.2021, 0.4386], ["Al", 0.9709, 0.1585, 0.9184], ["N", 0.4363, 0.704, 0.6967], ["O", 0.2801, 0.4951, 0.711], ["Al", 0.2947, 0.6481, 0.751], ["Al", 0.163, 0.4426, 0.6168], ["O", 0.6763, 0.6535, 0.7327], ["O", 0.2315, 0.4102, 0.4785], ["O", 0.8213, 0.1156, 0.9297], ["Ga", 0.6838, 0.4445, 0.6462], ["O", 0.8142, 0.3544, 0.243], ["N", 0.6087, 0.8779, 0.5848], ["N", 0.7291, 0.9949, 0.2864], ["N", 0.6358, 0.4898, 0.2791], ["O", 0.7169, 0.0685, 0.5653], ["Al", 0.5142, 0.3183, 0.5118]]}, "run_times": ["r²SCAN and HSE06 on the channel's crystal in our DFT code (4 atoms): 11 s on 16 vCPUs (Intel Xeon).", "melt, quench and vibrations of the glass with PET-MAD, 6 runs (127 atoms): 2,342 to 5,694 s each on 4 vCPUs (AMD EPYC).", "r²SCAN relaxation of the glass in our DFT code, 6 runs (127 atoms): 128 to 380 s each on 16 vCPUs (AMD EPYC, Intel Xeon).", "levels of the glass in our DFT code, once with HSE06 and twice with dielectric-dependent PBE0, 6 runs (127 atoms): 164 to 456 s each on 16 vCPUs (AMD EPYC, Intel Xeon).", "melt and quench of the insulator on the channel with PET-MAD, 10 runs (314 atoms): 1,234 to 1,702 s each on 16 vCPUs (AMD EPYC).", "r²SCAN relaxation of the stack in our DFT code, 10 runs (404 atoms): 405 to 1,304 s each on 16 vCPUs (Intel Xeon)."]}